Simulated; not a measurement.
{"formula": "LaInGe2", "space_group": "P4_2mc", "property": "Bader charges", "method": {"name": "r²SCAN, with Bader's analysis of the density", "program": "our DFT code", "known_error": "In our tests on over 100 crystals, our DFT code's and VASP's mean charges of an element differed by 0.01 e in the median, and by about 0.3 e at most, in perchlorates, where our DFT code's match a calculation with all the electrons."}, "notes": ["Sites are numbered by element in the order of the structure's list, and are given only where an element's atoms differ by 0.05 e or more.", "A Bader charge is not an oxidation state: in a salt it's usually smaller, and in an alloy it also counts how the atoms share the space.", "Our own script averages the atoms' charges, and gives any maximum of the density on a bond between two like atoms of a non-metal or metalloid to those atoms.", "Electrons between the atoms, as in an electride, count as an atom's unless the density has a maximum there."], "values": {"mean_charges_e": {"La": 1.42, "In": 0.01, "Ge": -0.72}, "charges_of_unlike_sites_e": {"Ge1": -0.83, "Ge2": -0.6}, "mean_basin_volumes_Å3": {"La": 23.1, "In": 24.3, "Ge": 25.2}}, "structure": {"cell": {"a": 4.293, "c": 10.624}, "sites": [["La", "2a", 0, 0, 0], ["In", "2c", 0, 0.5, 0.2316], ["Ge", "2b", 0.5, 0.5, 0.4148], ["Ge", "2c", 0, 0.5, 0.7482]], "relaxed_in": "r²SCAN", "starting_structure": "a calculated one from the Alexandria database"}, "ground_state": {"method": "r²SCAN", "program": "our DFT code", "energy_above_hull_meV_per_atom": 74, "magnetic_order": "none"}, "run_times": {"this_property": ["Our DFT code, r²SCAN single point with Bader charges (8 atoms, 432 k-points): 51 s on 4 vCPUs (Intel Xeon)."]}}